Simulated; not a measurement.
{"formula": "Sr2Cu4Ga3Sn", "space_group": "P-4m2", "property": "optical response and colour of a metal", "method": {"name": "r²SCAN", "program": "dft", "known_error": "In our tests on 21 metals, its reflectance near 633 nm missed the measured one by 4 percentage points in the median, but by 19 to 28 in copper, TiN and AuAl₂, and in an earlier test by 38 in VN."}, "notes": ["The spectrum is that of independent particles, without local fields or spin–orbit coupling. The free electrons' damping isn't calculated, but taken as 0.1 eV. The transitions between bands are smeared by 0.1 eV, and their lifetimes, which would smooth peaks and dips, are left out.", "A reflectance is a flat surface's at normal incidence, and the colour is that of its mirror reflection in daylight. They and ε are means over polarisations. The film is free-standing and has that mean ε, and the sunlight is AM1.5G. The sphere is far smaller than the wavelength, and a value for a range is a mean over photon energy.", "r²SCAN puts the filled d bands of Cu too high, so any transitions from them begin too low, in a true metal by some tenths of an eV.", "The lowest plasmon is taken as the first energy at which ε₁ rises through zero with an ε₂ under 2, or under 5 if that zero is sharp. The strongest peak of energy loss can lie far higher. Over 8 eV ε₁ often grazes zero, so the plasmon can be many eV wide, and another zero could have counted. Its energy hasn't been tested against measurement."], "structure": {"cell": {"a": 4.346, "c": 10.336}, "sites": [["Sr", "2g", 0, 0.5, 0.2402], ["Cu", "1a", 0, 0, 0], ["Cu", "1b", 0.5, 0.5, 0], ["Cu", "2g", 0, 0.5, 0.6432], ["Ga", "1c", 0.5, 0.5, 0.5], ["Ga", "2g", 0, 0.5, 0.8876], ["Sn", "1d", 0, 0, 0.5]], "relaxed_in": "r²SCAN", "starting_structure": "a calculated one from the Alexandria database"}, "values": {"unscreened_plasma_energy_of_free_electrons_eV": 4.95, "least_unscreened_plasma_energy_over_polarisations_eV": 2.3, "polarisation_of_plasmon_and_onset": "across c", "lowest_plasmon_eV": 12.66, "interband_onset_eV": null, "reflectance_percent": {"450 nm": 60, "550 nm": 67, "633 nm": 72, "650 nm": 73}, "permittivity_at_633_nm": {"ε1": -15, "ε2": 15}, "interband_ε2": {"0.5 eV": 81, "0.75 eV": 55, "1 eV": 28, "1.25 eV": 26, "1.5 eV": 33, "2 eV": 13, "3 eV": 5.5, "5 eV": 5.6}, "plasmonic_quality_−ε1/ε2_at_633_nm": 1.0, "colour_CIELAB": {"L*": 86, "a*": 1, "b*": 8, "C*": 8}, "sunlight_absorbed_by_an_opaque_piece_percent": 31, "daylight_through_a_10_nm_film_percent": 33, "width_of_hyperbolic_range_eV": 0.0, "absorption_of_a_small_sphere_in_water_um2_per_um3": {"400 to 700 nm": 28, "700 to 1350 nm": 4.2}, "mean_interband_ε2_from_800_to_2500_nm": 41}, "ground_state": {"method": "r²SCAN", "program": "dft", "energy_above_hull_meV_per_atom": 80, "magnetic_order": "none"}, "notes_on_the_results": {"notes": ["The free electrons' plasma energy is 4.95 eV (5.8 across c and 2.3 along c). The plasmon is given for light polarised across c, where the crystal conducts best. With the transitions between bands, the lowest plasmon lies at 12.66 eV, where that polarisation's ε₁ rises through zero and ε₂, with the free electrons' part, is 0.53. By axis, the lowest plasmons are: none under 8 eV across c and 3.06 eV (a zero at 0.21 eV is too damped) along c.", "Up to 8 eV, the mean ε₂ of the transitions between bands has a local peak of 8.9 at 4.4 eV. For light polarised across c, the ε₂ of the transitions between bands is already over 1 at 0.3 eV, the lowest energy that is looked at, so no onset is given. A clear window, in which it stays under 1 just above the plasmon, is looked for only where the plasmon lies under 5 eV.", "At 633 nm, depending on the polarisation, it reflects 74% across c and 70% along c, a contrast of 3 points by the unrounded values.", "Between 0.5 and 5 eV, a small sphere of it in water absorbs with its most prominent peak at 2.92 eV, where its cross-section for each volume is 54 μm² per μm³ and ε is −2.1 + 3.7i for the polarisation that absorbs most. By 5 eV that cross-section has risen further, to 98. The sphere's plasmon needs ε₁ near −3.5 and a small ε₂.", "From 3.07 eV to 4.46 eV, ε₁ is negative for one polarisation and positive for another, and that is the widest of several such stretches. But to count as hyperbolic it has to be larger in size than ε₂ in both, and no such range is 0.05 eV wide. Within that stretch it comes nearest at 3.18 eV, where ε is −2.5 + 6.7i across c and 1.6 + 4.4i along c."]}, "run_times": {"this_property": ["r²SCAN single point with independent-particle optics (10 atoms, 294 k-points, 147-point k-mesh for the optics, 145 bands, k·p interpolation between the k-points): 97 s on 4 vCPUs (AMD EPYC)."]}}